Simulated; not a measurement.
{"step": "AlH3Cl* → AlH2Cl* + H*", "face": "η₂-CuAl(001)", "about": "Part of a network of reactions for the thermal atomic layer deposition of CuAl on itself. The slab was cut from the crystal at rev-vdW-DF2's lattice (a = 12.064, b = 4.085, c = 6.914 Å), and is 11.3 Å thick, with its lowest 70% of atoms held and Al and Cu outermost. That cell is monoclinic, with β = 124.9°. In rev-vdW-DF2 it had the lowest surface energy of 43 endings of 6 low-index faces that aren't polar, each in its smallest cell, at chemical potentials midway between those of the film's equilibria with its two neighbouring solids. In rev-vdW-DF2's tests of this slab with Cl, CO and an adatom, a finer k-mesh than the energies' moved an energy of adsorption by up to 0.02 eV (1.6%), a wider cell (where the site was the same) by 0.01 eV (1.1%), and more held layers by 0.05 eV (3.6%), where the percentages are of those energies' mean size. The film is taken to be this form of the crystal, though it may grow in another, or be amorphous.", "method": "Plane-wave PAW DFT in our DFT code. rev-vdW-DF2 made the structures and vibrations, from starts that learned potentials proposed, and r²SCAN+rVV10, optB88-vdW and RPBE are single points on those structures. optB88-vdW is close kin to rev-vdW-DF2, so their agreement shows little, and RPBE has no dispersion, so it binds large fragments too weakly. A star marks what is adsorbed. Each fragment is alone in its cell on a clean face, where a film that grows is crowded and rough. Energies are electronic, with no zero-point energy unless they say so. The slab is Al60Cu55, with its lowest 80 atoms held, in a cell of 1.23 nm² by 27.5 Å, with a dipole correction. Its k-mesh is 2×2 shifted for structures and 3×3 shifted for energies, which are extrapolated from a Gaussian smearing of 0.2 eV. Each energy had a search for lower electronic states. rev-vdW-DF2's also tested for a magnet, and the other methods have spin only where it found one. Wavenumbers are with the slab held still, so by the reduced mass the stretch of a bond to one of its atoms is too low, by up to about half where that atom is much the lighter. Reactants and products are each at their lowest found, and apart, from runs that aren't among those timed here. Atoms count as bonded within 1.22 times the sum of their covalent radii plus 0.1 Å, and hollows of different stacking aren't told apart.", "search": "The learned potential PET-MAD began 18 scans and 40 guesses with the bonds half made, and refined the lowest, which it also tried at 24 other places. Another learned potential climbed from 32 copies of the lowest tops. DFT tried 3 of the lowest paths, and a lower one may exist. Moves between sites and conformers are taken to be faster than the step. One calculator jumped between all these structures, which is the likely cause of any warning on its trajectory's energy.", "known_errors": ["Against 15 barriers of small molecules on Ru, Rh, Ir and NiAl, derived from measurements (three are those of functionals that match molecular beams, one of them RPBE), the mean absolute error was 0.41 eV (46% of the mean size) in rev-vdW-DF2, 0.50 (55%) in r²SCAN+rVV10, 0.35 (39%) in optB88-vdW and 0.16 (18%) in RPBE. On average rev-vdW-DF2 put the 7 from the gas 0.56 eV (77%) too low, the 5 splittings on the surface 0.29 eV (31%) too low and the 3 recombinations 0.28 eV (22%) too high. In rev-vdW-DF2, 29 differences between them of over 0.2 eV (0.87 on average) were 58% off, and 86% had the right sign. So rev-vdW-DF2 missed our pass mark (0.2 eV and 25%, with differences under 50% off and 85% right in sign). RPBE met it. Trends between faces are barely tested. No measured case had a halogen, a precursor or a large ligand, or was on Mo or a silicide.", "In all 26 whole reactions that were checked against tabulated enthalpies (of metal halides, carbonyls and RuO₄), all four methods put the way from the gaseous precursor to the film too far uphill, by a mean 1.6 to 1.9 eV a molecule (47% to 57% of the mean size). Their spread doesn't show this error, and how it's shared among the steps is unknown.", "A random 162 steps were searched again on PET-MAD alone, about three times as hard and from another seed. In rev-vdW-DF2 its top was over 0.1 eV lower (about 14% of a typical barrier) in 24, and that much higher in 11. Only 10 of the lower ones were converged saddles that lead to the products, and those were at most 0.5 eV lower.", "As a test of the program alone, VASP made r²SCAN+rVV10 single points on the same structures for 1099 steps of smaller fragments without spin. Its barriers differed from our DFT code's by a mean 0.004 eV (0.6% of their mean size), and by at most 0.03."], "outcome": "The top is a saddle that was converged on DFT's forces, with a negative curvature along its mode. DFT relaxations from its two sides gave the structures before and after it. Those could stop at 0.05 eV/Å, so either may be a shelf and no true minimum.", "top_above_the_reactants_eV": {"rev-vdW-DF2": 0.47, "r²SCAN+rVV10": 0.62, "optB88-vdW": 0.44, "RPBE": 0.63, "range": "0.19 eV, 35% of their mean size (0.18 eV without RPBE)"}, "reaction_energy_eV": {"rev-vdW-DF2": 0.25, "r²SCAN+rVV10": 0.36, "optB88-vdW": 0.22, "RPBE": 0.22, "range": "0.14 eV, 53% of their mean size (0.14 eV without RPBE)", "signs": "agree"}, "rates": {"about": "By transition-state theory, at kT/h over the highest in free energy of the top and the two sides, with no tunnelling, diffusion or count of equivalent paths. Where two fragments meet, a constant is per site, and is to be multiplied by both coverages. The adsorbate's atoms vibrate harmonically on a rigid slab, with imaginary modes and those under 50 cm⁻¹ raised to that, which understates the entropy of what is loosely bound.", "°C": [200, 300, 400], "forward": {"rev-vdW-DF2_zero_point_change_to_the_top_eV": -0.06, "rev-vdW-DF2_prefactor_over_the_top_at_300_°C_per_s": "3.1e+12", "log10_rate_constant_per_s": {"rev-vdW-DF2": [8.0, 8.9, 9.5], "r²SCAN+rVV10": [6.4, 7.6, 8.3], "optB88-vdW": [8.4, 9.1, 9.7], "RPBE": [6.4, 7.5, 8.3], "range": [2.0, 1.6, 1.4], "range_without_RPBE": [2.0, 1.5, 1.4]}}, "backward": {"rev-vdW-DF2_zero_point_change_to_the_top_eV": -0.02, "rev-vdW-DF2_prefactor_over_the_top_at_300_°C_per_s": "1.1e+12", "log10_rate_constant_per_s": {"rev-vdW-DF2": [9.9, 10.3, 10.6], "r²SCAN+rVV10": [9.5, 10.0, 10.3], "optB88-vdW": [9.9, 10.3, 10.6], "RPBE": [8.0, 8.7, 9.2], "range": [1.9, 1.6, 1.4], "range_without_RPBE": [0.4, 0.3, 0.3]}}}, "in_rev-vdW-DF2": {"apart": {"AlH3Cl*": "Al to 3 Al and 2 Cu; H to 1 Al (×3)", "AlH2Cl*": "Al to 3 Al and 1 Cu; H to 1 Al (×2)", "H*": "H to 1 Al"}, "along_the_path": {"before": {"eV_against_the_top_on_the_structures_mesh": -0.29, "parting_Al1–H5_Å": 1.76, "bonded": "Al to 3 Al and 1 Cu; Cl to 1 Al; H to 1 Al (×2)"}, "top": {"eV_against_the_top_on_the_structures_mesh": 0.0, "parting_Al1–H5_Å": 2.64, "bonded": "Al to 2 Al and 1 Cu; Cl to 1 Al; H to 1 Al (×2)"}, "after": {"eV_against_the_top_on_the_structures_mesh": -0.03, "parting_Al1–H5_Å": 3.22, "bonded": "Al to 2 Al and 1 Cu; Cl to 1 Al; H to 1 Al (×2)"}}, "at_the_top": {"bonds_to_the_slab_Å": {"Al1–Cu(s)": [2.42], "Al1–Al(s)": [2.73, 3.06], "Cl2–Al(s)": [2.34], "H4–Al(s)": [1.73], "H5–Al(s)": [1.62]}, "own_bonds_Å": {"Al1–Cl2": 2.36, "Al1–H3": 1.59, "Al1–H4": 1.79}, "bader_charge_e": -1.07, "bader_charges_e": {"Al1": 2.03, "Cl2": -0.88, "H3": -0.68, "H4": -0.84, "H5": -0.7}, "work_function_eV": {"clean": 4.09, "with_it": 4.58}, "d_band_centre_of_the_bonded_atoms_when_clean_eV": -3.45, "largest_move_of_a_slab_atom_Å": 0.3, "wavenumbers_cm-1": "84i 90 122 186 243 298 399 422 545 583 663 1139 1364 1665 1868", "structure_Å": "Al1 0.00 0.00 2.08; Cl2 1.47 -1.83 2.36; H3 -0.05 0.59 3.55; H4 -1.74 0.03 1.68; H5 -1.24 -2.30 1.71; Al(s) -1.73 0.61 0.06; Al(s) 1.81 -1.44 0.08; Cu(s) 0.80 0.85 -0.04; Al(s) -1.50 -2.99 0.27"}}, "run_times": ["a search for a fragment's poses with the learned potential PET-MAD (120 atoms): 266 s on 16 vCPUs (AMD EPYC).", "a search for a step's saddles with the learned potential PET-MAD (120 atoms): 1,765 s on 16 vCPUs (Intel Xeon).", "rev-vdW-DF2 search for a saddle and its ends in our DFT code, with the learned potential PET-MAD choosing the steps, 2 runs (120 atoms): 343 to 1,402 s each on 16 vCPUs (AMD EPYC, Intel Xeon).", "rev-vdW-DF2 relaxation of a slab in our DFT code (115 atoms): 109 s on 16 vCPUs (Intel Xeon).", "rev-vdW-DF2 single point on a slab in our DFT code, with a search for lower electronic states, 3 runs (115 to 120 atoms): 61 to 696 s each on 16 vCPUs (Intel Xeon).", "r²SCAN+rVV10 single point on a slab in our DFT code, with a search for lower electronic states, 2 runs (115 to 120 atoms): 171 to 293 s each on 16 vCPUs (AMD EPYC, Intel Xeon).", "optB88-vdW single point on a slab in our DFT code, with a search for lower electronic states, 2 runs (115 to 120 atoms): 119 to 266 s each on 16 vCPUs (Intel Xeon).", "RPBE single point on a slab in our DFT code, with a search for lower electronic states, 2 runs (115 to 120 atoms): 42 to 43 s each on 16 vCPUs (AMD EPYC).", "searches for saddles and their ends with a learned potential, and not DFT (120 atoms): 13 s on one shared H100.", "rev-vdW-DF2 force constants of an adsorbate by finite differences in our DFT code (120 atoms): 488 s on 16 vCPUs (AMD EPYC)."]}